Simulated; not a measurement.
{"formula": "CoGeTe", "space_group": "Pbca", "property": "surface energy and band edges", "of": {"face": "(0 1 0)", "termination": "Ge, with Co at 0.71 Å beneath it as cut"}, "method": {"name": "r²SCAN on a slab, with HSE06 for the band edges that are marked so", "program": "dft", "known_error": "In our tests on ten faces, ionisation energies were on average 0.4 eV off in HSE06 and 0.8 in r²SCAN, and up to 1.1 and 1.7 too low (MgO), and seven faces' affinities 0.3 and 0.4 eV off on average, and up to 0.9 and 1.2; the surface energy is untested."}, "notes": ["The slab has no spin, so any moment that Co would take up at the face is left out.", "The band edges given are the crystal's own.", "The surface stress is rough: in our test on one face of a metal, it went from 0.8 to 1.9 N/m with the mesh and the thickness.", "The cut breaks 5.8 Co–Ge (2.36 Å), 5.8 Co–Te (2.57 Å) and 5.8 Ge–Te (2.75 Å) bonds per nm², besides 5.8 Ge–Te (3.19 Å) contacts, for the two new faces together.", "The slab is bare and stoichiometric. A learned potential (PET-OMat) chose its cut and starting positions, from which r²SCAN relaxed it, with its middle held. A reconstruction may have been missed.", "The values leave out spin–orbit coupling."], "caution": "Some of these results are doubtful; see the notes after them.", "structure": {"cell": {"a": 6.168, "b": 6.208, "c": 11.128}, "sites": [["Co", "8c", 0, 0.1105, 0.1108], ["Ge", "8c", 0.1631, 0.2256, 0.9315], ["Te", "8c", 0.1184, 0.0093, 0.6755]], "relaxed_in": "r²SCAN", "starting_structure": "a calculated one from the Materials Project", "slab": {"atoms": 72, "thickness_A": 18.6, "surface_cell": {"a": 6.17, "b": 11.13, "gamma": 90.0}}}, "values": {"surface_energy_J_per_m2": 0.88, "ionisation_energy_eV": 4.95, "electron_affinity_eV": 4.7, "ionisation_energy_hse06_eV": 5.25, "electron_affinity_hse06_eV": 4.45, "work_function_eV": 4.78, "gap_at_face_eV": 0.0, "tensile_surface_stress_averaged_over_directions_N_per_m": -0.8, "outer_atoms_move_out_from_slab_middle_A": {"Ge": -0.4}}, "ground_state": {"method": "r²SCAN", "program": "dft", "energy_above_hull_meV_per_atom": 18, "magnetic_order": "none"}, "notes_on_the_results": {"notes": ["Those differ slightly, which adds to the error of any difference between the runs, and can by itself fail a check.", "Relaxing forms new Co–Ge bonds of 2.47 Å in place of severed ones.", "It moves Co atoms by up to 1.8 Å, so the values are of a face that has rearranged, and may no longer end as it was cut.", "The face has states of its own at the Fermi level. Moments or a larger reconstruction could open a gap and lower the energy.", "The band edges in HSE06 rest on its gap for the crystal, of 0.79 eV. If this gap lies between the filled and the empty d levels of Co, HSE06 may overstate it, since in pyrite it sets such levels over 1 eV farther apart than GW does (Zhang and Jiang, 2021, Front. Chem. 9, 747972).", "HSE06 was run on a mesh that is coarse for a slab with no gap, so its band edges are less sure.", "The remaining notes are on the crystal's structure and ground state.", "The ground state's band edges weren't searched for again with spin–orbit coupling, so its gap with that may be too wide.", "In r²SCAN, a gap as narrow as this crystal's is often half the real one, or less."]}, "run_times": {"this_property": ["The learned potential PET-OMat, first guess at the structure, which DFT may not use (24 atoms): 11 s on 4 vCPUs (AMD EPYC).", "The learned potential PET-OMat, screening and relaxations of candidate slabs, 4 runs: from 41 s (at most 128 atoms, 1 face) to 6.8 min (at most 128 atoms, 12 faces) on 16 vCPUs (AMD EPYC), summing to 13 min.", "r²SCAN relaxation in a fixed cell, 7 runs (cell with vacuum): from 29 s (24 atoms, 16 k-points, 6 steps) to 2.8 min (72 atoms, 24 k-points, 5 steps) on 16 vCPUs (AMD EPYC), summing to 8.6 min.", "r²SCAN single point, 3 runs (cell with vacuum): from 24 s (24 atoms, 9 k-points) to 57 s (48 atoms, 6 k-points) on 4 vCPUs (Intel Xeon), summing to 2.3 min.", "r²SCAN single point, 9 runs: from 12 s (24 atoms, 90 k-points) to 2.9 min (72 atoms, 45 k-points, cell with vacuum) on 16 vCPUs (AMD EPYC), summing to 8.1 min.", "r²SCAN single point with band energies, 2 runs (cell with vacuum): 81 s (48 atoms, 25 k-points, bands at 16 k-points) and 2.4 min (72 atoms, 15 k-points, bands at 14 k-points) on 16 vCPUs (AMD EPYC).", "r²SCAN single point with band energies, 2 runs (24 atoms, bands at 1 k-point): 21 s (54 k-points) and 26 s (75 k-points) on 4 vCPUs (Intel Xeon).", "HSE06 single point with band energies (24 atoms, 54 k-points, bands at 4 k-points): 54 s on 32 vCPUs (AMD EPYC).", "HSE06 single point (24 atoms, 54 k-points): 3.6 min on 32 vCPUs (AMD EPYC).", "HSE06 single point with band energies, 2 runs (24 atoms, 54 k-points): 93 s (bands at 9 k-points) and 1.7 min (bands at 10 k-points) on 32 vCPUs (AMD EPYC).", "HSE06 single point, 3 runs (cell with vacuum): from 63 s (24 atoms, 9 k-points) to 8.7 min (48 atoms, 8 k-points) on 16 vCPUs (AMD EPYC), summing to 14 min.", "Together these used 17 vCPU-hours.", "These runs were for 3 cuts of its faces together."]}}